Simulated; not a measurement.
{"formula": "NaPd(SO4)2", "space_group": "C2/m", "property": "electric field gradients and quadrupole couplings", "method": {"name": "r²SCAN", "program": "dft", "known_error": "In our tests on 74 crystals, none a known magnet or with a U, 83 quadrupole couplings lay typically 10% from the measured ones, but small ones can be far off, and in four salts with nearly degenerate d orbitals Fe's Mössbauer splittings were mostly 1.6 to 3 times too large."}, "notes": ["The gradients are for atoms at rest. Vzz is the tensor's principal value of largest size. A coupling is the size of eQVzz/h, for the isotope's tabulated quadrupole moment Q (Stone, IAEA, INDC(NDS)-0833, 2021). A site's number counts its element's sites in the structure's order.", "The gradients are those of the magnetic state, whose order, uneven filling of the orbitals or slight distortion can give a site a gradient or an asymmetry that the structure's symmetry forbids. Where it makes a site's atoms differ, the largest is given. An NQR line leaves out the hyperfine field of that order, which would split it.", "The remaining notes are on the crystal's structure and ground state.", "r²SCAN can choose the wrong magnetic order, or give one to a crystal that really has none."], "caution": "Some of these results are doubtful; see the notes after them.", "values": {"sites": {"Na": {"Vzz_1e21_V_per_m2": 0.85, "asymmetry": 0.94, "Vzz_axis": "along b", "isotope": "23Na", "quadrupole_coupling_size_MHz": 2.13, "highest_NQR_line_MHz": 1.21}, "Pd": {"Vzz_1e21_V_per_m2": null}, "S": {"Vzz_1e21_V_per_m2": -3.34, "asymmetry": 0.44, "isotope": "33S", "quadrupole_coupling_size_MHz": 5.61, "highest_NQR_line_MHz": 2.89}, "O1": {"Vzz_1e21_V_per_m2": 13.5, "asymmetry": 0.4, "isotope": "17O", "quadrupole_coupling_size_MHz": 8.36, "highest_NQR_line_MHz": 2.43}, "O2": {"Vzz_1e21_V_per_m2": 12.3, "asymmetry": 0.24, "isotope": "17O", "quadrupole_coupling_size_MHz": 7.59, "highest_NQR_line_MHz": 2.25}, "O3": {"Vzz_1e21_V_per_m2": 14.7, "asymmetry": 0.76, "isotope": "17O", "quadrupole_coupling_size_MHz": 9.1, "highest_NQR_line_MHz": 2.5}}}, "structure": {"cell": {"a": 8.28, "b": 5.156, "c": 7.108, "beta": 91.53}, "sites": [["Na", "2a", 0, 0, 0], ["Pd", "2c", 0, 0, 0.5], ["S", "4i", 0.361, 0, 0.2842], ["O", "4i", 0.2659, 0, 0.4534], ["O", "4i", 0.274, 0, 0.106], ["O", "8j", 0.0285, 0.2635, 0.7129]], "relaxed_in": "r²SCAN", "starting_structure": "a calculated one from the Alexandria database"}, "ground_state": {"method": "r²SCAN", "program": "dft", "energy_above_hull_meV_per_atom": 2, "magnetic_order": "antiferromagnetic"}, "notes_on_the_results": {"notes": ["In 10²¹ V/m², Vzz comes out as −11.3 (asymmetry 0.10) at Pd. That isn't given as a value, since it's what is left of large parts that cancel, on which our codes have disagreed.", "Where the asymmetry is near 1, Vzz's sign and axis say little.", "The remaining notes are on the crystal's structure and ground state.", "Without a U, the gap in r²SCAN of a compound with moments on an open d shell can be several times too narrow."]}, "run_times": {"this_property": ["r²SCAN single point with electric field gradients (24 atoms, 144 k-points, spin-polarised): 31 s on 16 vCPUs (Intel Xeon)."]}}